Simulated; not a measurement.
{"formula": "BaRuTeO6", "space_group": "P312", "property": "quasiparticle band gap", "method": {"name": "G₀W₀ from r²SCAN, without phonons or spin–orbit coupling", "program": "VASP 6.6.1", "known_error": "We have no test on such magnets, and in our tests on 16 magnetic insulators of 3d metals, G₀W₀ from r²SCAN missed the measured gap, mostly an optical one, by 0.35 eV on average and by 1.1 at worst, and was usually too narrow."}, "notes": ["Whether the gap is direct is judged in the zone of the magnetic cell, which is twice as large as the crystal's primitive cell and folds its bands.", "VASP gives the quasiparticle levels, in the ground state's magnetic order, and our own scripts extrapolate them in k-points and basis and interpolate them between k-points.", "The remaining notes are on the crystal's structure and ground state.", "The magnetic orders were compared without spin–orbit coupling, which is strong on Ru, and can change which is lowest.", "r²SCAN can choose the wrong magnetic order, or give one to a crystal that really has none."], "caution": "Some of these results are doubtful; see the notes after them.", "structure": {"cell": {"a": 5.273, "c": 5.759}, "sites": [["Ba", "1a", 0, 0, 0], ["Ru", "1d", "1/3", "2/3", 0.5], ["Te", "1f", "2/3", "1/3", 0.5], ["O", "6l", 0.3905, 0.0066, 0.6917]], "relaxed_in": "r²SCAN", "starting_structure": "a calculated one, made by putting other elements into a structure from the Materials Project or the Crystallography Open Database and relaxing it with the learned potential PET-OMat"}, "values": {"band_gap_eV": 1.8, "gap_type": "direct, or nearly so", "least_direct_gap_eV": 1.8, "numerical_error_eV": 0.17, "band_gap_with_spin_orbit_eV": null, "band_gap_in_r²SCAN_eV": 0.66, "quasiparticle_weight_at_valence_top": 0.71, "quasiparticle_weight_at_conduction_bottom": 0.71}, "ground_state": {"method": "r²SCAN", "program": "our DFT code", "energy_above_hull_meV_per_atom": 0, "band_gap_eV": 0.69, "band_gap_with_spin_orbit_eV": 0.62, "magnetic_order": "antiferromagnetic", "kind_of_order_is_decided_in_this_method": false}, "notes_on_the_results": {"notes": ["Other k-points, in another valley or along a flat band, lie so near an edge in energy that whether the gap is direct is too close to tell.", "By their charge within the atoms' spheres, at the nearest k-points that were calculated, the states at the top are 62% Ru d and 20% O p, and those at the bottom 60% Ru d and 22% O p. In these runs r²SCAN's own gap is 0.66 eV. The electrons' permittivity ε∞, in the RPA on r²SCAN's orbitals, is 4.1 on the finest mesh. The quasiparticles' weights Z are 0.71 at the top and 0.71 at the bottom.", "Convergence: meshes of 4 and 8 k-points, with the screening and the empty bands cut off at 100 eV, put the two edge states 1.69 eV apart. Extrapolating the mesh changes that by +0.02 eV, and extrapolating the basis by +0.10 eV. These steps are numerical, and only their sum is G₀W₀'s gap. The basis's effect was found on a coarse mesh, in the chemical cell with parallel spins, with cutoffs of up to 390 eV, and carried to these states by a fit on their orbitals. The gap's numerical error is about ±0.17 eV, mostly from the basis.", "With spin–orbit coupling and the spins along c, the gap is 1.76 eV. The shifts are those of like states in self-consistent r²SCAN+U, at the edges' k-points and others near them in energy. That run has a U of 4 eV, starts from the collinear filling of the d orbitals, and tries no other. These values with the coupling are unsure, since on Ru the coupling may be strong enough to reorder a shell or to bring another level to the gap, which such shifts would miss.", "Spin–orbit coupling on Ru could move the gap by tenths of an eV or more, either way. Spin–orbit coupling on Te can narrow the gap by tenths of an eV or more where its p or d states form a band edge, above all a degenerate one.", "The remaining notes are on the crystal's structure and ground state.", "The magnetic order is undecided, since the lowest states are too close to rank with confidence.", "The gap depends on the order: in r²SCAN and on the same k-points, another state, with a net moment of 2.0 μB per formula unit, has a gap that is 0.09 eV narrower."]}, "run_times": {"this_property": ["VASP, G₀W₀@r²SCAN quasiparticle energies with their ground state, 3 runs (100 eV screening cutoff, spin-polarised): from 84 s (9 atoms, 3 k-points, 352 bands) to 17 min (18 atoms, 2×2×2 k-mesh, 720 bands) on 16 vCPUs (AMD EPYC), summing to 25 min.", "VASP, G₀W₀@r²SCAN quasiparticle energies with their ground state, 2 runs (9 atoms, 3 k-points, spin-polarised): 7.1 min (1,376 bands, 260 eV screening cutoff) and 38 min (2,464 bands, 390 eV screening cutoff) on 32 vCPUs.", "VASP, r²SCAN+U band energies with and without spin–orbit coupling, including ground states in r²SCAN and r²SCAN+U (18 atoms, 4 k-points, spin-polarised): 17 min on 16 vCPUs (AMD EPYC).", "Together these used 35 vCPU-hours."]}}